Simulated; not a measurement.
{"property": "core-level binding energies and their shifts (XPS)", "surface": "hydroxylated hexagonal La₂O₃(0001), with 10.0 OH per nm²", "species": "What this step leaves on the surface.", "step": "Co-reactant's ligand exchange, on hydroxylated hexagonal La₂O₃(0001), with 10.0 OH per nm²: first AlMe₂(OiPr) monomer binds at O–H and loses Me as CH₄; and in this step H₂O replaces the grafted group's Me with OH, releasing CH₄", "equation": "O–AlMe(OiPr)* + H₂O → O–Al(OH)(OiPr)* + CH₄", "notation": "A star marks what is bound to the surface. The atoms before a grafted atom count the surface's hydrogens that its ligands have taken, and it may be bonded to more. Me is methyl and OiPr is isopropoxo.", "molecules": ["AlMe₂(OiPr), isopropoxodimethylaluminium (DMAI)", "H₂O, water", "CH₄, methane"], "structure_from": "r²SCAN+rVV10 in our DFT code relaxed it, after a search with a learned potential. In that functional the step's energy is -1.62 eV, where a negative one is downhill. That doesn't show that the step occurs, and the product may have lower forms.", "series": ["Core levels after a step on several surfaces: first AlMe₂(OiPr) monomer binds at X–H and loses Me as CH₄; and in this step H₂O replaces the grafted group's Me with OH, releasing CH₄, changing the surface", "Core levels after a step on hydroxylated hexagonal La₂O₃(0001), with 10.0 OH per nm²: first a precursor of Al binds at O–H and loses Me as CH₄; and in this step H₂O replaces the grafted group's Me with OH, releasing CH₄, changing the rest of the precursor"], "slab": "The slab was cut from the bulk crystal, with 2 layers of five planes, of which the lowest is held. Water was split on it, at places that were sought with the learned potential PET-MAD and ranked in r²SCAN+rVV10. Its top layer is an oxyhydroxide, with one OH in twelve buried. Its back is bare and relaxed. Here its cell has 62 O, 36 La, 19 H, Al and 3 C in all, on 1.20 nm², which makes 0.83 of the added species per nm². The ending has many forms. This is the lowest that a search found in this cell, and an adsorbate may bring about a lower one. The clean face is metastable, as a rearranged form of a slab of 108 atoms lies about 0.2 eV lower in r²SCAN+rVV10.", "definition": "A binding energy is the energy that takes one electron out of that atom's core shell, with the other electrons relaxed and the nuclei held, as in the main line of an X-ray photoelectron spectrum (XPS). It counts from the clean face's vacuum level, with the substrate's own lines held where they are on the clean face, as spectra are aligned in practice. A measured spectrum counts from the sample's Fermi level, and so lies several eV lower, so it's the distances between the lines here, the substrate's included, that compare with one. A shift is this line less the other, so that a positive one is a higher binding energy. Its initial-state part is the change in the depth of the shell's Kohn–Sham level without a hole, and its final-state part is the rest, which is negative where the hole is better screened. Satellites, multiplets and vibrations are left out.", "method": "Plane-wave PAW DFT in VASP 6.6.1, in r²SCAN, HSE06 and PBEsol, all on that one structure, with a cutoff of 450 eV, real-space projectors, Gaussian smearing of 0.05 eV, the Γ point, and the Coulomb kernel cut off across the vacuum. The PAW files are O, La, H, Al_GW and C. Each energy is the difference of two self-consistent total energies, with and without the hole (ΔSCF). The hole is spherical and has no spin, and the rest of the core is frozen. The runs have no spin. The electron leaves the slab. Our own classical correction turns the thin slab, with a hole in every cell, into a thick solid with one hole. It treats the hole as a charge in a layered dielectric (after Komsa and Pasquarello, Phys. Rev. Lett. 110, 095505, 2013), whose permittivity is the slab's own answer to a field in r²SCAN. With a hole the bands' fillings are held, with few or no empty bands, so VASP's warnings of too few bands and of their order are expected. The energy is minimised until a step gains under 3 meV, or for at most 16 steps (twice, if those still gain over 30), in PBEsol from the ground state's orbitals, and then in each other functional from the last one's. That aims at the state which grows out of the ground state, though where the hole pulls an empty level down, electrons can drift into it. Charges are Bader's, from critic2, and count the hole's own. They're only a rough guide to a shift, since a hole makes its atom's basin swell, and the border between two atoms of one element moves easily. So a species' gain of Bader electrons overstates what the hole draws from the slab, most of all where its atom is bonded to the surface. A bond here is a distance within about 0.4 Å of the sum of two covalent radii. For H that is 0.3 Å, so a line's fragment may be named without an H that bridges to the surface.", "scale": "The calculation gives only differences, so each functional is made to match one measured line of each element, which no shift depends on: Al 2p3/2 at 72.7 eV from the Fermi level in aluminium (as given by Preobrajenski et al., 2021), with HSE06 made to match r²SCAN on AlCl3 gas instead; O 1s at 539.9 eV in H2O gas (as given by Ozaki et al., 2016); C 1s at 290.84 eV in CH4 gas (as given by Wang and Chong, 2025). ", "known_errors": "Our lab check was on OH, water and small molecules on oxides, half of them on TiO₂. r²SCAN missed 14 measured shifts between two lines of one element in one sample by 0.30 eV on average, or 11% of their mean size (HSE06 by 0.31 eV and PBEsol by 0.29 eV), and by 1.1 at most, and had the right sign in 14 of the 14 of 0.2 eV or more. It missed 4 distances between lines of unlike elements by 0.34 eV on average, or 0.16% (HSE06 by 0.26 eV and PBEsol by 0.53 eV), and by 0.5 at most. That met our own marks. It had no case like this one, with such a species on this sort of substrate, so these values' errors may be larger. The scale of Al is set in a metallic crystal, and carries over to other materials less well. On such scales r²SCAN's binding energies of gases were off from measurements by -0.1 to +0.1 eV for Sn, -1.2 to -0.3 eV for Ti, -1.1 to -0.3 eV for Cr, +0.3 to +0.4 eV for Fe and +0.2 to +0.9 eV for Co (at most 0.3%), and no other element was tested. A distance between such a line and another element's has that error too, and shifts between like compounds should be surer. On the molecules by which we chose the PAW files, r²SCAN's shifts differed on average from those of all-electron PySCF, whose whole core relaxes, by 0.15 eV for Al (6%; 6 molecules; 0.09 eV in the final-state part alone), 0.03 eV for O (2%; 8 molecules; 0.05 eV in the final-state part alone) and 0.05 eV for C (1%; 10 molecules; 0.03 eV in the final-state part alone). In tests on a few insulators and semiconductors, a line moved by 0.03 eV on average and 0.16 at most with the holes twice as far apart, at the same coverage (21 holes, in PBEsol); by 0.03 eV on average and 0.10 at most with a thicker slab (9 holes, in PBEsol); by 0.01 eV on average and 0.08 at most with a finer k-mesh (15 holes, in PBEsol); by 0.03 eV on average and 0.13 at most with a cutoff of 600 eV and exact projectors (9 holes, in r²SCAN). Between our thin slabs of one compound, the distance of the substrate's own lines from each other varies by up to about 0.4 eV (0.7 in SrTiO₃). No shift of a surface species from a free molecule was checked against measurements, and such a one also has the error of the face's vacuum level. The lines are for this coverage, and include the field of the species in the other cells. In three PBEsol tests outside metals, a quarter of the coverage moved a line by 0.14 to 0.37 eV, or 14 to 27% of the species' change to the vacuum level. A line also depends on its structure: bonds 0.02 Å shorter moved one molecule's Hf 4f by 0.22 eV.", "not_calculated": "La's line, which charge transfer splits in two.", "substrate": {"about": "Its own lines are of a hole on one atom near the clean slab's middle, which is only 6 Å under its outermost atoms, moved by their initial-state shifts to the mean of that element's atoms there.", "doubt": "The energy of the hole in O was slow to settle, so such a line, and the shifts from it, are less sure.", "binding_energy_eV": {"O 1s": {"r²SCAN": 532.08, "HSE06": 532.0, "PBEsol": 532.34}}, "standard_deviation_of_those_atoms'_levels_in_r²SCAN_eV": {"O": 0.11}, "electronic_permittivity_in_the_slab's_middle_in_r²SCAN": 4.2, "change_of_the_vacuum_level_from_the_clean_face's_in_r²SCAN_eV": 0.19}, "lines": [{"line": "Al 2p3/2", "atom": "Al1", "which_is": "Al in C3H8AlO2, bonded to 2 O, and to 2 O of the surface", "atoms_like_it_with_itself": 1, "bond_lengths_ang": {"O": [1.74, 1.77], "surface O": [1.74, 1.78]}, "height_over_the_clean_face's_outermost_heavy_atom_ang": 0.8, "doubt": "Its energy was slow to settle, as La₂O₃'s is without a hole too, and so is a little less sure.", "binding_energy_eV": {"r²SCAN": 77.22, "HSE06": 77.18, "PBEsol": 77.06}, "shifts": [{"from": "free AlMe2(OiPr)'s Al bonded to O and 2 C", "eV": {"r²SCAN": -2.22, "HSE06": -2.25, "PBEsol": -2.31}, "initial-state_part_in_r²SCAN_eV": -1.22, "final-state_part_in_r²SCAN_eV": -1.0}], "in_r²SCAN": {"bader_charge_without_and_with_the_hole_e": [2.47, 2.93], "species'_gain_of_bader_electrons_with_the_hole": 0.3, "correction_for_the_hole's_images_already_included_eV": 3.19}}, {"line": "O 1s", "atom": "O2", "which_is": "O in C3H8AlO2, bonded to C and Al", "atoms_like_it_with_itself": 1, "bond_lengths_ang": {"C": [1.43], "Al": [1.77]}, "hydrogen_bonds": ["accepted from O, 2.23 Å from the H", "accepted from O, 2.13 Å from the H"], "height_over_the_clean_face's_outermost_heavy_atom_ang": 1.3, "doubt": "Its energy was slow to settle, as La₂O₃'s is without a hole too, and so is a little less sure.", "binding_energy_eV": {"r²SCAN": 535.17, "HSE06": 535.14, "PBEsol": 535.25}, "shifts": [{"from": "the substrate's own line", "eV": {"r²SCAN": 3.08, "HSE06": 3.13, "PBEsol": 2.91}, "initial-state_part_in_r²SCAN_eV": 1.55, "final-state_part_in_r²SCAN_eV": 1.53}, {"from": "free AlMe2(OiPr)'s O bonded to C and Al", "eV": {"r²SCAN": -1.63, "HSE06": -1.61, "PBEsol": -1.67}, "initial-state_part_in_r²SCAN_eV": -0.57, "final-state_part_in_r²SCAN_eV": -1.06}], "in_r²SCAN": {"bader_charge_without_and_with_the_hole_e": [-1.38, -0.79], "species'_gain_of_bader_electrons_with_the_hole": 0.14, "correction_for_the_hole's_images_already_included_eV": 3.34}}, {"line": "C 1s", "atom": "C3", "which_is": "C in C3H8AlO2, bonded to H, O and 2 C", "atoms_like_it_with_itself": 1, "bond_lengths_ang": {"H": [1.1], "O": [1.43], "C": [1.52, 1.52]}, "height_over_the_clean_face's_outermost_heavy_atom_ang": 2.4, "doubt": "Its energy was slow to settle, as La₂O₃'s is without a hole too, and so is a little less sure.", "binding_energy_eV": {"r²SCAN": 290.47, "HSE06": 290.53, "PBEsol": 290.45}, "shifts": [{"from": "free AlMe2(OiPr)'s C bonded to H, O and 2 C", "eV": {"r²SCAN": -1.43, "HSE06": -1.41, "PBEsol": -1.49}, "initial-state_part_in_r²SCAN_eV": -0.47, "final-state_part_in_r²SCAN_eV": -0.96}], "in_r²SCAN": {"bader_charge_without_and_with_the_hole_e": [0.61, -0.56], "species'_gain_of_bader_electrons_with_the_hole": 0.11, "correction_for_the_hole's_images_already_included_eV": 3.47}}, {"line": "O 1s", "atom": "O4", "which_is": "O in C3H8AlO2, bonded to H and Al", "atoms_like_it_with_itself": 1, "bond_lengths_ang": {"H": [0.96], "Al": [1.74]}, "hydrogen_bonds": ["accepted from O, 2.00 Å from the H"], "height_over_the_clean_face's_outermost_heavy_atom_ang": 1.9, "doubt": "Its energy was slow to settle, as La₂O₃'s is without a hole too, and so is a little less sure.", "binding_energy_eV": {"r²SCAN": 535.78, "HSE06": 535.74, "PBEsol": 535.78}, "shifts": [{"from": "the substrate's own line", "eV": {"r²SCAN": 3.7, "HSE06": 3.74, "PBEsol": 3.44}, "initial-state_part_in_r²SCAN_eV": 1.4, "final-state_part_in_r²SCAN_eV": 2.3}, {"from": "free H2O's O bonded to 2 H", "eV": {"r²SCAN": -4.12, "HSE06": -4.16, "PBEsol": -4.12}, "initial-state_part_in_r²SCAN_eV": -1.71, "final-state_part_in_r²SCAN_eV": -2.41}], "in_r²SCAN": {"bader_charge_without_and_with_the_hole_e": [-1.44, -0.85], "species'_gain_of_bader_electrons_with_the_hole": 0.13, "correction_for_the_hole's_images_already_included_eV": 3.38}}, {"line": "C 1s", "atom": "C5", "which_is": "C in C3H8AlO2, bonded to 3 H and C", "atoms_like_it_with_itself": 2, "bond_lengths_ang": {"H": [1.09, 1.09, 1.09], "C": [1.52]}, "height_over_the_clean_face's_outermost_heavy_atom_ang": 1.8, "doubt": "Its energy was slow to settle, as La₂O₃'s is without a hole too, and so is a little less sure.", "binding_energy_eV": {"r²SCAN": 288.78, "HSE06": 288.82, "PBEsol": 288.71}, "shifts": [{"from": "free AlMe2(OiPr)'s C bonded to 3 H and C", "eV": {"r²SCAN": -1.51, "HSE06": -1.48, "PBEsol": -1.61}, "initial-state_part_in_r²SCAN_eV": -0.36, "final-state_part_in_r²SCAN_eV": -1.15}], "in_r²SCAN": {"bader_charge_without_and_with_the_hole_e": [-0.01, -1.11], "species'_gain_of_bader_electrons_with_the_hole": 0.1, "correction_for_the_hole's_images_already_included_eV": 3.38}}, {"line": "O 1s", "atom": "O6", "which_is": "surface O bonded to H and 2 La, and to Al of the species", "atoms_like_it_with_itself": 1, "bond_lengths_ang": {"H": [0.98], "La": [2.59, 2.81], "species Al": [1.78]}, "hydrogen_bonds": ["donated to O, 1.83 Å from the H"], "height_over_the_clean_face's_outermost_heavy_atom_ang": 0.1, "doubt": "Its energy was slow to settle, as La₂O₃'s is without a hole too, and so is a little less sure.", "binding_energy_eV": {"r²SCAN": 535.3, "HSE06": 535.26, "PBEsol": 535.28}, "shifts": [{"from": "the substrate's own line", "eV": {"r²SCAN": 3.22, "HSE06": 3.26, "PBEsol": 2.94}, "initial-state_part_in_r²SCAN_eV": 1.64, "final-state_part_in_r²SCAN_eV": 1.58}], "in_r²SCAN": {"bader_charge_without_and_with_the_hole_e": [-1.49, -0.95], "correction_for_the_hole's_images_already_included_eV": 3.09}}, {"line": "O 1s", "atom": "O7", "which_is": "surface O bonded to 3 La, and to Al of the species", "atoms_like_it_with_itself": 1, "bond_lengths_ang": {"La": [2.43, 2.57, 2.62], "species Al": [1.74]}, "height_over_the_clean_face's_outermost_heavy_atom_ang": -0.7, "doubt": "Its energy was slow to settle, as La₂O₃'s is without a hole too, and so is a little less sure.", "binding_energy_eV": {"r²SCAN": 532.96, "HSE06": 532.91, "PBEsol": 533.12}, "shifts": [{"from": "the substrate's own line", "eV": {"r²SCAN": 0.88, "HSE06": 0.91, "PBEsol": 0.78}, "initial-state_part_in_r²SCAN_eV": 0.18, "final-state_part_in_r²SCAN_eV": 0.7}], "in_r²SCAN": {"bader_charge_without_and_with_the_hole_e": [-1.52, -0.89], "correction_for_the_hole's_images_already_included_eV": 3.01}}], "agreement_of_the_functionals": {"shifts_whose_sign_they_agree_on": 9, "shifts_whose_sign_they_disagree_on": 0, "their_mean_span": "0.15 eV, or 6% of the shifts' mean size"}, "clean_face's_top_atoms'_binding_energies_in_r²SCAN_eV": ["O bonded to H and 2 La, 0.0 Å deep: 534.17", "O bonded to H and 3 La, 0.3 Å deep: 534.66", "O bonded to 4 La, 2.4 Å deep: 532.16", "O bonded to 6 La, 3.3 Å deep: 531.82", "O bonded to 5 La, 3.2 Å deep: 531.90"], "structure": {"about": "In Å, with z along the outward normal. The atoms with lines are numbered, and the rest of the species and the slab's nearest atoms follow.", "cell_ang": [[11.786, 0.0, 0.0], [-5.893, 10.207, 0.0], [0.0, 0.0, 26.0]], "atoms": ["Al1 0.00 0.00 0.00", "O2 0.31 1.65 0.54", "C3 1.26 1.88 1.59", "O4 0.39 -1.25 1.15", "C5 2.67 1.93 1.01", "O6 -1.67 -0.04 -0.63", "O7 0.83 -0.28 -1.51", "C 0.90 3.16 2.33", "H 1.56 3.30 3.19", "H -0.13 3.11 2.69", "H 1.01 4.04 1.68", "H 1.21 1.05 2.30", "H 2.90 1.00 0.49", "H 2.75 2.75 0.30", "H 3.41 2.08 1.80", "H -0.05 -1.36 1.99", "H -2.56 -0.12 -0.25", "H 0.65 -2.68 -0.22", "H 0.56 3.62 -0.25", "H -1.29 2.64 -0.66", "La 0.74 1.88 -2.61", "H 4.74 4.14 -0.02", "H 4.45 -0.60 -0.56", "La 2.64 -1.80 -2.53", "La -1.12 -1.71 -2.53", "O 4.58 4.13 -0.96", "O -4.32 0.04 -0.74", "O 0.82 4.18 -0.99", "O 4.41 -0.22 -1.44", "La -3.16 1.32 -2.58", "O 0.70 -3.08 -1.10", "H -3.16 -2.42 -0.18", "O -1.50 2.83 -1.58", "O -3.17 -2.78 -1.07", "O 2.62 0.25 -4.07", "O -0.97 0.73 -3.93", "O -3.21 -0.98 -3.31", "O 2.75 2.95 -3.02", "O 0.86 -2.46 -4.05", "H -4.95 0.49 -0.18"]}, "run_times": ["the ground state of a slab in VASP, in PBEsol and then r²SCAN and then HSE06, with its answer to a field (121 atoms): 5,721 s on 16 vCPUs (AMD EPYC).", "a core hole of a slab in VASP, in PBEsol and then r²SCAN and then HSE06, 7 runs (121 atoms): 2,299 to 3,914 s each on 16 vCPUs (AMD EPYC, Intel Xeon)."]}